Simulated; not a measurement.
{"series": "Pt(cyclo[CH2CH2CHCHCH2CHCHCH])* → Pt* + cyclo[CH2CH2CHCHCH2CHCHCH]*, on the clean faces of conductors", "what_changes": "the face", "about": "These values are gathered from the members' own records, and the series may have further members that aren't given here. A pair of members is compared in the methods that have both. The methods disagree on it if two put it in opposite orders, each by more than any stated margin, and it's otherwise too close to tell if one is within that margin. Signs are counted likewise. A percentage is null where the mean size is within the margin. Agreement between methods doesn't show that they're right.", "quantities": [{"quantity": "the reaction's energy, in eV", "methods_and_checks": ["Plane-wave PAW DFT. rev-vdW-DF2 made the structures and vibrations, from starts that learned potentials proposed, and r²SCAN+rVV10, optB88-vdW and RPBE are single points on those structures. optB88-vdW is close kin to rev-vdW-DF2, so their agreement shows little, and RPBE has no dispersion, so it binds large fragments too weakly. A star marks what is adsorbed. Each fragment is alone in its cell on a clean face, where a film that grows is crowded and rough. Energies are electronic, with no zero-point energy unless they say so. Against 9 binding energies of H, O and small molecules on Ru, Rh and Ir, derived from measurements, the mean absolute error was 0.33 eV (29% of the mean size) in rev-vdW-DF2, 0.49 (43%) in r²SCAN+rVV10, 0.33 (29%) in optB88-vdW and 0.29 (25%) in RPBE. In rev-vdW-DF2, all of them were too strong. RPBE's error is mostly that of NH₃ and two alkanes, which it binds too weakly or not at all. In rev-vdW-DF2, 7 differences between them of over 0.2 eV (0.61 on average) were 25% off, and 100% had the right sign. So rev-vdW-DF2 missed our pass mark (0.2 eV and 25%, with differences under 50% off and 85% right in sign). Trends between faces are barely tested. No measured case had a halogen, a precursor or a large ligand, or was on Mo or a compound. In all 26 whole reactions that were checked against tabulated enthalpies (of metal halides, carbonyls and RuO₄), all four methods put the way from the gaseous precursor to the film too far uphill, by a mean 1.6 to 1.9 eV a molecule (47% to 57% of the mean size). Their spread doesn't show this error, and how it's shared among the steps is unknown."], "members": [{"member": "Pt(111)", "rev-vdW-DF2": 0.52, "r²SCAN+rVV10": 0.38, "optB88-vdW": 0.56, "RPBE": 0.91}, {"member": "PtSi(011)", "note": "cyclo[CH2CH2CHCHCH2CHCHCH]* moves an atom of the slab by 1.34 Å, so it doesn't simply lie on the face as that was cut.", "rev-vdW-DF2": 0.73, "r²SCAN+rVV10": 0.76, "optB88-vdW": 0.65, "RPBE": 0.81}], "agreement": {"margin": 0.05, "all methods but RPBE": {"on_each_member's_sign": {"agree": 2, "disagree": 0}, "on_each_pair's_order": {"agree": 1, "disagree": 0}}, "all methods": {"on_each_member's_sign": {"agree": 2, "disagree": 0}, "on_each_pair's_order": {"agree": 0, "disagree": 1}}, "r²SCAN+rVV10 against rev-vdW-DF2": {"on_each_member's_sign": {"agree": 2, "disagree": 0}, "on_each_pair's_order": {"agree": 1, "disagree": 0}, "mean_difference": -0.055, "mean_absolute_difference_as_percent_of_the_mean_size": 13.6, "mean_absolute_difference_in_changes_between_members_as_percent_of_their_mean_size": 81.0}, "optB88-vdW against rev-vdW-DF2": {"on_each_member's_sign": {"agree": 2, "disagree": 0}, "on_each_pair's_order": {"agree": 1, "disagree": 0}, "mean_difference": -0.02, "mean_absolute_difference_as_percent_of_the_mean_size": 9.6, "mean_absolute_difference_in_changes_between_members_as_percent_of_their_mean_size": 57.1}, "RPBE against rev-vdW-DF2": {"on_each_member's_sign": {"agree": 2, "disagree": 0}, "on_each_pair's_order": {"agree": 0, "disagree": 1}, "mean_difference": 0.235, "mean_absolute_difference_as_percent_of_the_mean_size": 37.6, "mean_absolute_difference_in_changes_between_members_as_percent_of_their_mean_size": 147.6}}}, {"quantity": "the barrier, as the rise from the reactants to the highest of them, the top and the products, in eV", "methods_and_checks": ["Plane-wave PAW DFT. rev-vdW-DF2 made the structures and vibrations, from starts that learned potentials proposed, and r²SCAN+rVV10, optB88-vdW and RPBE are single points on those structures. optB88-vdW is close kin to rev-vdW-DF2, so their agreement shows little, and RPBE has no dispersion, so it binds large fragments too weakly. A star marks what is adsorbed. Each fragment is alone in its cell on a clean face, where a film that grows is crowded and rough. Energies are electronic, with no zero-point energy unless they say so. Against 15 barriers of small molecules on Ru, Rh, Ir and NiAl, derived from measurements (three are those of functionals that match molecular beams, one of them RPBE), the mean absolute error was 0.41 eV (46% of the mean size) in rev-vdW-DF2, 0.50 (55%) in r²SCAN+rVV10, 0.35 (39%) in optB88-vdW and 0.16 (18%) in RPBE. On average rev-vdW-DF2 put the 7 from the gas 0.56 eV (77%) too low, the 5 splittings on the surface 0.29 eV (31%) too low and the 3 recombinations 0.28 eV (22%) too high. In rev-vdW-DF2, 29 differences between them of over 0.2 eV (0.87 on average) were 58% off, and 86% had the right sign. So rev-vdW-DF2 missed our pass mark (0.2 eV and 25%, with differences under 50% off and 85% right in sign). RPBE met it. Trends between faces are barely tested. No measured case had a halogen, a precursor or a large ligand, or was on Mo or a silicide. In all 26 whole reactions that were checked against tabulated enthalpies (of metal halides, carbonyls and RuO₄), all four methods put the way from the gaseous precursor to the film too far uphill, by a mean 1.6 to 1.9 eV a molecule (47% to 57% of the mean size). Their spread doesn't show this error, and how it's shared among the steps is unknown."], "members": [{"member": "Pt(111)", "note": "On a rigid slab the saddle has no imaginary mode, so its lowest one is left out of the rates. ", "rev-vdW-DF2": 1.34, "r²SCAN+rVV10": 1.27, "optB88-vdW": 1.37, "RPBE": 1.77}, {"member": "PtSi(011)", "note": "On the lowest proposed path DFT found no saddle, and its products relaxed straight back to the reactants. The path may rise further, so the barrier is a lower bound for it. cyclo[CH2CH2CHCHCH2CHCHCH]* moves an atom of the slab by 1.34 Å, so it doesn't simply lie on the face as that was cut. ", "rev-vdW-DF2": 1.35, "r²SCAN+rVV10": 1.38, "optB88-vdW": 1.27, "RPBE": 1.11}], "agreement": {"margin": 0.05, "all methods but RPBE": {"on_each_member's_sign": {"agree": 2, "disagree": 0}, "on_each_pair's_order": {"agree": 0, "disagree": 1}}, "all methods": {"on_each_member's_sign": {"agree": 2, "disagree": 0}, "on_each_pair's_order": {"agree": 0, "disagree": 1}}, "r²SCAN+rVV10 against rev-vdW-DF2": {"on_each_member's_sign": {"agree": 2, "disagree": 0}, "on_each_pair's_order": {"agree": 0, "disagree": 0, "too_close_to_tell": 1}, "mean_difference": -0.02, "mean_absolute_difference_as_percent_of_the_mean_size": 3.7, "mean_absolute_difference_in_changes_between_members_as_percent_of_their_mean_size": null}, "optB88-vdW against rev-vdW-DF2": {"on_each_member's_sign": {"agree": 2, "disagree": 0}, "on_each_pair's_order": {"agree": 0, "disagree": 0, "too_close_to_tell": 1}, "mean_difference": -0.025, "mean_absolute_difference_as_percent_of_the_mean_size": 4.1, "mean_absolute_difference_in_changes_between_members_as_percent_of_their_mean_size": null}, "RPBE against rev-vdW-DF2": {"on_each_member's_sign": {"agree": 2, "disagree": 0}, "on_each_pair's_order": {"agree": 0, "disagree": 0, "too_close_to_tell": 1}, "mean_difference": 0.095, "mean_absolute_difference_as_percent_of_the_mean_size": 24.9, "mean_absolute_difference_in_changes_between_members_as_percent_of_their_mean_size": null}}}]}